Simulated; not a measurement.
{"formula": "AgC6F5", "space_group": "Cmcm", "property": "orbital make-up of the electronic states", "method": {"name": "r²SCAN+rVV10, with Löwdin's projections of the states", "program": "our DFT code", "known_error": "In our tests on 61 crystals, our DFT code and VASP agreed within 0.05 eV on a centre and 1 point on a share nine times in ten, but another choice of orbitals often changes a share by 10 to 60% of itself, and typically moves a centre by 0.1 eV, or by 0.3 for an early metal's d and 0.7 for a metal's p."}, "notes": ["Our DFT code projects the states on free atoms' orbitals, made orthogonal by Löwdin's method, and our own script averages over energy, so counts and shares are approximate.", "A shell's centre is the mean energy of the middle 80% of its filled states, over all its element's atoms, and its marks are the means around their 10% and 90% points. Its count includes its share of the bonds, so a formally empty shell has one too.", "Energies are from the valence-band top, and states are counted down to −12 eV. A shell may have gaps between its marks, so its centre is a mean and needn't be a level. Weight in a distant band can pull a mark far out, and the centre too.", "The shares of the highest filled and the lowest empty state are means over any states that are degenerate with them. Those within 0.3 eV can differ, since a flatter band nearby can outweigh that state.", "The remaining notes are on the crystal's structure and ground state.", "r²SCAN+rVV10 puts Cu's and Ag's filled d levels too high, so such a compound's gap is typically 1 to 2 eV too narrow, and can close."], "caution": "Some of these results are doubtful; see the notes after them.", "structure": {"cell": {"a": 9.678, "b": 11.279, "c": 5.517}, "sites": [["Ag", "4a", 0, 0, 0], ["C", "4c", 0, 0.1503, 0.25], ["C", "4c", 0, 0.4008, 0.25], ["C", "8g", 0.1216, 0.2168, 0.25], ["C", "8g", 0.1239, 0.3393, 0.25], ["F", "4c", 0, 0.5186, 0.25], ["F", "8g", 0.2429, 0.3996, 0.25], ["F", "8g", 0.245, 0.1619, 0.25]], "relaxed_in": "r²SCAN+rVV10", "starting_structure": "a measured one from the Crystallography Open Database"}, "values": {"filled_shells": {"Ag 4d": {"electrons_per_atom": 9.8, "centre_eV": -2.77, "lower_mark_eV": -4.4, "upper_mark_eV": -1.6}, "C 2p": {"electrons_per_atom": 2.4, "centre_eV": -5.81, "lower_mark_eV": -10.6, "upper_mark_eV": -0.8}, "F 2p": {"electrons_per_atom": 5.3, "centre_eV": -6.48, "lower_mark_eV": -9.8, "upper_mark_eV": -3.7}}, "shares_within_0.3_eV_of_the_valence_band_top_percent": {"C 2p": 55, "Ag 4d": 30, "F 2p": 13, "the rest": 2}, "shares_within_0.3_eV_of_the_conduction_band_bottom_percent": {"C 2p": 54, "F 2p": 6, "Ag 4d": 1, "the rest": 40}, "shares_of_the_highest_filled_state_percent": {"C 2p": 56, "Ag 4d": 28, "F 2p": 14, "the rest": 2}, "shares_of_the_lowest_empty_state_percent": {"C 2p": 51, "F 2p": 6, "the rest": 43}}, "ground_state": {"method": "r²SCAN+rVV10", "program": "our DFT code", "energy_above_hull_meV_per_atom": 391, "magnetic_order": "none"}, "notes_on_the_results": {"notes": ["What a shell has below the lowest energy that is counted, as in the 2s bands of N, O and F, is left out, so its count can be short. That limit may run through a band here, so the marks and centres of C 2p may depend on it.", "The rest of the states lies in shells that aren't named, such as most elements' outer s, or in no orbital, as between the atoms. At the conduction-band bottom it is so large that the named shells are a poor description. Most metals' empty p shells aren't projected on, so their neighbours' counts and shares take in part of that weight."]}, "run_times": {"this_property": ["Our DFT code, r²SCAN+rVV10 single point with density of states (24 atoms, 80 k-points, 640-point k-mesh for the density of states): 42 s on 16 vCPUs (AMD EPYC)."]}}